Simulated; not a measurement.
{"material": "TaB₂ on c-BN(001)", "family": "contacts to nitride semiconductors", "design": {"semiconductor": "c-BN", "face": "(001)", "contact": "TaB2"}, "name": "TaB₂ on c-BN(001)", "semiconductor": "c-BN", "semiconductor_face": "(001)", "contact": "TaB2", "contact_structure": "AlB₂ type", "contact_space_group": "P6/mmm", "spin": "none, so any magnetic order is left out", "terminating_element": null, "segregated_element": null, "method": "Periodic cells of alternating semiconductor and contact, each with two interfaces and its own orientation of the contact, which takes the strain. The learned potential PET-MAD chose each cell's endings and arrangement. Our DFT code then relaxed all but the semiconductor's middle in r²SCAN (PAW, 480 eV). A barrier joins r²SCAN's Fermi level to the bulk's HSE06 band edges through the electrostatic potential in that middle, with spin–orbit coupling in the valence edge. It and the interface energy are means of the cell's two interfaces. The interface energy is against the bulk semiconductor and the strained contact, whose strain energy is the learned potential's, at the chemical potentials given, which are in the middle of any range that is left free, and against the pure element for any added atoms. That with no reservoir has each cell at the potentials that favour it least, of those that the two crystals allow. A relaxation has settled once its forces are under 0.12 eV/Å and the next step promises under 0.03 eV, or once they are under 0.35 eV/Å and two steps have gained under 0.03 eV.", "check_against_measurements": {"summary": "This method failed its comparison with measurements on such contacts. Against published electron barriers of 13 contacts on GaN and AlN, it was 1.16 eV off (root mean square), though studies of n-type and p-type layers differ by more than that among themselves. Within one study, the difference between two contacts was 1.00 eV off, which is worse than the 0.42 eV of predicting none. AlGaN₂, BN, most compounds and interface energies are unchecked. That comparison came before the search was made to favour stoichiometric faces, and a rerun of most of its cases was still worse than predicting none. The calculated gaps of GaN and AlN are 3.15 and 5.61 eV, against a measured 3.43 (Liu et al., MRS Proceedings) and 6.02 (Physical Review B 82, 075208, 2010). So these values are this method's, and aren't known to be a real contact's.", "properties": {}}, "notes": ["every interface is clean and at 0 K; the search lets the outer 3 to 4 Å of each crystal mix, which for a reactive metal can take up most or all of the contact, as that may be only 11 Å thick", "the search is short and can miss the lowest arrangement, and the barriers have no image lowering or band bending", "the k-mesh is shifted to leave out the zone's centre, so states at a band's very edge aren't sampled; a negative barrier means that the Fermi level lies in the band, and its size is rough", "VASP supplied the band edges' small steps from the k-mesh to the true extrema, and the spin–orbit shift", "in choosing the cells, any more or less N than a stoichiometric face has was priced at whichever end of the semiconductor's range of chemical potentials favours it least"], "electron_barrier_eV": 2.86, "hole_barrier_eV": 2.92, "hse06_band_gap_eV": 5.78, "interface_energy_J_per_m2": 4.0, "interface_energy_with_no_reservoir_J_per_m2": 4.95, "values_are": "means over the cells", "cells_without_a_result": 0, "barrier_standard_error_eV": 0.19, "barrier_standard_error_is": "from the 0.27 eV by which such a contact's cells usually scatter", "chemical_potentials_against_the_elements_eV": {"B": -0.51, "N": -2.13, "Ta": -1.02}, "cells": [{"contact_face": "(0001)", "contact_strains_percent": [-0.8, -4.5], "area_angstrom2": 39.2, "formula": "B94N54Ta25", "electron_barrier_eV": 2.68, "hole_barrier_eV": 3.1, "interface_energy_J_per_m2": 3.95, "k_mesh": [6, 4, 1], "largest_force_eV_per_angstrom": 0.307, "relaxation_settled": true, "thickest_mixed_layer_angstrom": 0.0, "contact_atoms": 65, "contact_atoms_over_3.6_angstrom_from_the_semiconductors": 39, "structure_from_the_learned_potential": {"lattice_angstrom": [[-5.11, 0.0, 0.0], [-2.555, -7.665, 0.0], [0.087, 2.821, 32.404]], "species": ["B", "B", "B", "B", "B", "B", "B", "B", "B", "B", "Ta", "Ta", "Ta", "Ta", "Ta", "N", "N", "N", "B", "B", "B", "B", "B", "B", "N", "N", "N", "N", "N", "N", "B", "B", "B", "B", "B", "B", "N", "N", "N", "N", "N", "N", "B", "B", "B", "B", "B", "B", "N", "N", "N", "N", "N", "N", "B", "B", "B", "B", "B", "B", "N", "N", "N", "N", "N", "N", "B", "B", "B", "B", "B", "B", "N", "N", "N", "N", "N", "N", "B", "B", "B", "B", "B", "B", "N", "N", "N", "N", "N", "N", "B", "B", "B", "B", "B", "B", "N", "N", "N", "N", "N", "N", "B", "B", "B", "B", "B", "B", "N", "N", "N", "N", "N", "N", "B", "B", "B", "B", "B", "B", "N", "N", "N", "Ta", "Ta", "Ta", "Ta", "Ta", "B", "B", "B", "B", "B", "B", "B", "B", "B", "B", "Ta", "Ta", "Ta", "Ta", "Ta", "B", "B", "B", "B", "B", "B", "B", "B", "B", "B", "Ta", "Ta", "Ta", "Ta", "Ta", "B", "B", "B", "B", "B", "B", "B", "B", "B", "B", "Ta", "Ta", "Ta", "Ta", "Ta"], "cartesian_positions_angstrom": [[-2.786, -5.116, -11.177], [-6.166, -5.116, -11.165], [-5.314, -6.655, -11.112], [-5.314, -3.574, -11.113], [-0.212, -0.538, -11.104], [-2.767, -2.027, -11.104], [-3.621, -3.565, -11.106], [-3.622, -6.664, -11.104], [-3.604, -0.527, -11.096], [-1.049, -2.039, -11.095], [-1.904, -3.62, -9.562], [-7.014, -6.611, -9.561], [-4.456, -5.115, -9.502], [-4.436, -2.035, -9.378], [-1.883, -0.533, -9.378], [-6.345, -5.112, -8.143], [-1.233, -2.341, -8.078], [-3.792, -0.222, -8.077], [-2.47, -5.112, -7.236], [-5.129, -5.114, -7.209], [-5.018, -0.041, -7.185], [-2.461, -2.513, -7.184], [-5.158, -2.514, -7.151], [-2.612, -0.043, -7.15], [-2.557, -6.396, -6.356], [-2.558, -3.828, -6.359], [-5.097, -3.824, -6.328], [-5.095, -6.401, -6.327], [-5.108, -1.266, -6.265], [-2.551, -1.287, -6.263], [-3.823, -3.826, -5.418], [-3.824, -6.392, -5.417], [-6.375, -6.393, -5.402], [-6.378, -3.836, -5.397], [-3.823, -1.281, -5.368], [-1.269, -1.276, -5.359], [-3.823, -5.109, -4.53], [-6.387, -5.118, -4.523], [-6.382, -7.662, -4.5], [-3.828, -2.56, -4.504], [-3.828, -7.656, -4.5], [-1.27, -2.566, -4.499], [-5.101, -5.11, -3.611], [-5.101, -2.56, -3.594], [-2.553, -5.109, -3.608], [-2.55, -2.558, -3.596], [-2.546, 0.005, -3.594], [0.003, 0.005, -3.594], [-5.11, -3.832, -2.71], [-5.11, -1.278, -2.71], [-2.555, -3.832, -2.71], [-2.555, -1.278, -2.71], [-5.11, -6.387, -2.71], [-2.555, -6.387, -2.71], [-3.832, -6.387, -1.807], [-3.832, -3.832, -1.807], [-6.387, -6.387, -1.807], [-1.278, -3.832, -1.807], [-1.278, -1.278, -1.807], [-3.832, -1.278, -1.807], [-3.832, -5.11, -0.903], [-3.832, -2.555, -0.903], [-6.387, -5.11, -0.903], [-1.278, -2.555, -0.903], [-1.278, 0.0, -0.903], [-3.832, 0.0, -0.903], [0.0, 0.0, 0.0], [-2.555, -5.11, 0.0], [-2.555, 0.0, 0.0], [-5.11, -5.11, 0.0], [-5.11, -2.555, 0.0], [-2.555, -2.555, 0.0], [-2.555, -6.387, 0.903], [-2.555, -3.832, 0.903], [-5.11, -6.387, 0.903], [-5.11, -3.832, 0.903], [-5.11, -1.278, 0.903], [-2.555, -1.278, 0.903], [-3.832, -1.278, 1.807], [-6.387, -6.387, 1.807], [-1.278, -1.278, 1.807], [-3.832, -6.387, 1.807], [-3.832, -3.832, 1.807], [-1.278, -3.832, 1.807], [-3.832, 0.0, 2.71], [-6.387, -5.11, 2.71], [-1.278, 0.0, 2.71], [-3.832, -5.11, 2.71], [-3.832, -2.555, 2.71], [-1.278, -2.555, 2.71], [-2.555, -2.557, 3.605], [-2.554, 0.002, 3.596], [-5.108, -2.562, 3.613], [0.0, 0.003, 3.593], [-2.554, -5.107, 3.607], [-5.11, -5.098, 3.613], [-2.56, -6.383, 4.496], [-5.115, -6.372, 4.491], [-5.115, -1.288, 4.487], [-2.554, -1.284, 4.493], [-2.559, -3.83, 4.536], [-5.112, -3.831, 4.569], [-3.842, -6.379, 5.368], [-1.273, -1.268, 5.368], [-3.84, -1.279, 5.361], [-6.386, -6.39, 5.366], [-1.313, -3.832, 5.456], [-3.803, -3.832, 5.467], [-3.825, -7.647, 6.225], [-3.83, -0.014, 6.221], [-1.307, -2.51, 6.348], [-6.415, -5.151, 6.349], [-3.82, -5.149, 6.371], [-3.816, -2.51, 6.363], [-2.546, -0.076, 7.101], [-2.544, -7.585, 7.104], [-5.127, -2.517, 7.19], [-5.129, -5.147, 7.194], [-2.552, -2.192, 7.294], [-2.551, -5.47, 7.289], [-5.194, -6.566, 8.082], [-5.195, -1.092, 8.081], [-5.204, -3.828, 8.12], [-1.866, -0.777, 9.343], [-6.977, -6.879, 9.344], [-1.834, -3.83, 9.511], [-4.357, -5.313, 9.557], [-4.358, -2.344, 9.556], [-5.247, -6.911, 11.078], [-5.246, -0.744, 11.078], [-3.535, -0.741, 11.092], [-3.536, -6.915, 11.092], [-0.978, -2.275, 11.096], [-6.089, -5.38, 11.096], [-2.673, -2.275, 11.102], [-2.673, -5.38, 11.103], [-5.237, -3.828, 11.148], [-3.517, -3.828, 11.174], [-4.384, -2.279, 12.774], [-1.828, -0.756, 12.8], [-6.938, -6.902, 12.801], [-4.384, -5.378, 12.775], [-1.824, -3.828, 12.776], [-3.529, -0.764, 14.499], [-3.529, -6.892, 14.499], [-6.082, -5.359, 14.492], [-3.529, -3.828, 14.49], [-0.972, -2.297, 14.492], [-5.238, -0.762, 14.498], [-5.238, -6.893, 14.498], [-2.684, -5.358, 14.492], [-5.236, -3.827, 14.491], [-2.684, -2.297, 14.492], [-4.383, -2.296, 16.2], [-1.828, -0.763, 16.193], [-6.938, -6.894, 16.197], [-4.383, -5.361, 16.2], [-1.827, -3.829, 16.195], [-3.526, -0.763, 17.899], [-3.529, -6.895, 17.895], [-6.083, -5.36, 17.895], [-3.526, -3.826, 17.899], [-0.977, -2.295, 17.9], [-5.24, -0.762, 17.9], [-5.237, -6.895, 17.896], [-2.682, -5.359, 17.895], [-5.24, -3.827, 17.901], [-2.681, -2.294, 17.901], [-4.386, -2.296, 19.592], [-1.829, -0.748, 19.623], [-6.937, -6.887, 19.593], [-4.382, -5.367, 19.594], [-1.83, -3.842, 19.624]]}, "structure_relaxed_in_r2scan": {"lattice_angstrom": [[-5.11, 0.0, 0.0], [-2.555, -7.665, 0.0], [0.046, 2.813, 32.465]], "species": ["B", "B", "B", "B", "B", "B", "B", "B", "B", "B", "Ta", "Ta", "Ta", "Ta", "Ta", "N", "N", "N", "B", "B", "B", "B", "B", "B", "N", "N", "N", "N", "N", "N", "B", "B", "B", "B", "B", "B", "N", "N", "N", "N", "N", "N", "B", "B", "B", "B", "B", "B", "N", "N", "N", "N", "N", "N", "B", "B", "B", "B", "B", "B", "N", "N", "N", "N", "N", "N", "B", "B", "B", "B", "B", "B", "N", "N", "N", "N", "N", "N", "B", "B", "B", "B", "B", "B", "N", "N", "N", "N", "N", "N", "B", "B", "B", "B", "B", "B", "N", "N", "N", "N", "N", "N", "B", "B", "B", "B", "B", "B", "N", "N", "N", "N", "N", "N", "B", "B", "B", "B", "B", "B", "N", "N", "N", "Ta", "Ta", "Ta", "Ta", "Ta", "B", "B", "B", "B", "B", "B", "B", "B", "B", "B", "Ta", "Ta", "Ta", "Ta", "Ta", "B", "B", "B", "B", "B", "B", "B", "B", "B", "B", "Ta", "Ta", "Ta", "Ta", "Ta", "B", "B", "B", "B", "B", "B", "B", "B", "B", "B", "Ta", "Ta", "Ta", "Ta", "Ta"], "cartesian_positions_angstrom": [[-2.785, -5.113, -11.21], [-6.166, -5.109, -11.188], [-5.311, -6.644, -11.135], [-5.31, -3.575, -11.137], [-0.21, -0.538, -11.119], [-2.766, -2.018, -11.116], [-3.617, -3.56, -11.107], [-3.618, -6.663, -11.101], [-3.6, -0.52, -11.109], [-1.045, -2.038, -11.115], [-1.901, -3.614, -9.566], [-7.012, -6.61, -9.568], [-4.447, -5.107, -9.511], [-4.428, -2.041, -9.34], [-1.874, -0.516, -9.342], [-6.332, -5.11, -8.145], [-1.225, -2.336, -8.079], [-3.775, -0.222, -8.082], [-2.532, -5.11, -7.283], [-5.12, -5.11, -7.211], [-5.055, -0.031, -7.218], [-2.501, -2.523, -7.214], [-5.139, -2.514, -7.15], [-2.587, -0.038, -7.149], [-2.558, -6.391, -6.363], [-2.556, -3.829, -6.363], [-5.107, -3.824, -6.326], [-5.104, -6.394, -6.325], [-5.117, -1.262, -6.272], [-2.56, -1.291, -6.271], [-3.83, -3.826, -5.439], [-3.829, -6.392, -5.435], [-6.389, -6.384, -5.423], [-6.388, -3.837, -5.42], [-3.835, -1.274, -5.388], [-1.28, -1.28, -5.385], [-3.828, -5.107, -4.534], [-6.39, -5.112, -4.521], [-6.388, -7.656, -4.507], [-3.833, -2.558, -4.511], [-3.833, -7.661, -4.509], [-1.278, -2.564, -4.506], [-5.106, -5.11, -3.618], [-5.108, -2.562, -3.606], [-2.558, -5.11, -3.616], [-2.557, -2.559, -3.607], [-2.554, 0.007, -3.606], [-0.002, 0.005, -3.606], [-5.11, -3.832, -2.71], [-5.11, -1.278, -2.71], [-2.555, -3.832, -2.71], [-2.555, -1.278, -2.71], [-5.11, -6.387, -2.71], [-2.555, -6.387, -2.71], [-3.832, -6.387, -1.807], [-3.832, -3.832, -1.807], [-6.387, -6.387, -1.807], [-1.278, -3.832, -1.807], [-1.278, -1.278, -1.807], [-3.832, -1.278, -1.807], [-3.832, -5.11, -0.903], [-3.832, -2.555, -0.903], [-6.387, -5.11, -0.903], [-1.278, -2.555, -0.903], [-1.278, 0.0, -0.903], [-3.832, 0.0, -0.903], [0.0, 0.0, 0.0], [-2.555, -5.11, 0.0], [-2.555, 0.0, 0.0], [-5.11, -5.11, 0.0], [-5.11, -2.555, 0.0], [-2.555, -2.555, 0.0], [-2.555, -6.387, 0.903], [-2.555, -3.832, 0.903], [-5.11, -6.387, 0.903], [-5.11, -3.832, 0.903], [-5.11, -1.278, 0.903], [-2.555, -1.278, 0.903], [-3.832, -1.278, 1.807], [-6.387, -6.387, 1.807], [-1.278, -1.278, 1.807], [-3.832, -6.387, 1.807], [-3.832, -3.832, 1.807], [-1.278, -3.832, 1.807], [-3.832, 0.0, 2.71], [-6.387, -5.11, 2.71], [-1.278, 0.0, 2.71], [-3.832, -5.11, 2.71], [-3.832, -2.555, 2.71], [-1.278, -2.555, 2.71], [-2.556, -2.567, 3.613], [-2.555, -0.003, 3.606], [-5.11, -2.566, 3.618], [-0.0, 0.0, 3.608], [-2.555, -5.1, 3.611], [-5.11, -5.096, 3.618], [-2.555, -6.373, 4.495], [-5.112, -6.373, 4.495], [-5.111, -1.293, 4.5], [-2.555, -1.293, 4.496], [-2.559, -3.835, 4.546], [-5.109, -3.831, 4.563], [-3.834, -6.381, 5.389], [-1.279, -1.274, 5.39], [-3.832, -1.286, 5.393], [-6.388, -6.392, 5.388], [-1.3, -3.834, 5.462], [-3.814, -3.836, 5.48], [-3.831, -7.644, 6.249], [-3.828, -0.019, 6.249], [-1.293, -2.519, 6.345], [-6.406, -5.149, 6.344], [-3.825, -5.143, 6.374], [-3.825, -2.528, 6.373], [-2.551, -0.025, 7.114], [-2.551, -7.636, 7.111], [-5.134, -2.538, 7.205], [-5.136, -5.127, 7.205], [-2.542, -2.397, 7.314], [-2.542, -5.287, 7.312], [-5.209, -6.558, 8.095], [-5.209, -1.1, 8.096], [-5.219, -3.831, 8.128], [-1.926, -0.752, 9.33], [-7.04, -6.904, 9.319], [-1.923, -3.824, 9.414], [-4.423, -5.314, 9.589], [-4.428, -2.346, 9.591], [-5.305, -6.907, 11.103], [-5.307, -0.753, 11.098], [-3.592, -0.743, 11.109], [-3.588, -6.917, 11.112], [-1.043, -2.286, 11.112], [-6.152, -5.377, 11.106], [-2.732, -2.279, 11.094], [-2.731, -5.379, 11.095], [-5.305, -3.835, 11.153], [-3.564, -3.831, 11.194], [-4.433, -2.288, 12.789], [-1.878, -0.773, 12.857], [-6.982, -6.896, 12.854], [-4.435, -5.38, 12.796], [-1.871, -3.828, 12.868], [-3.583, -0.772, 14.515], [-3.581, -6.9, 14.523], [-6.132, -5.366, 14.515], [-3.588, -3.834, 14.519], [-1.017, -2.306, 14.516], [-5.281, -0.771, 14.523], [-5.287, -6.896, 14.524], [-2.738, -5.367, 14.513], [-5.277, -3.83, 14.53], [-2.739, -2.3, 14.511], [-4.428, -2.293, 16.251], [-1.882, -0.764, 16.197], [-6.985, -6.908, 16.217], [-4.43, -5.371, 16.237], [-1.875, -3.842, 16.191], [-3.572, -0.766, 17.926], [-3.574, -6.904, 17.922], [-6.135, -5.361, 17.918], [-3.571, -3.834, 17.927], [-1.033, -2.302, 17.912], [-5.287, -0.768, 17.925], [-5.282, -6.896, 17.92], [-2.724, -5.366, 17.915], [-5.291, -3.826, 17.923], [-2.72, -2.299, 17.915], [-4.44, -2.3, 19.556], [-1.872, -0.755, 19.638], [-6.987, -6.894, 19.594], [-4.434, -5.367, 19.586], [-1.877, -3.844, 19.652]]}}, {"contact_face": "(10-10)", "contact_strains_percent": [4.6, -2.2], "area_angstrom2": 52.2, "formula": "B125N76Ta30", "electron_barrier_eV": 3.04, "hole_barrier_eV": 2.74, "interface_energy_J_per_m2": 4.05, "rough_electron_barriers_at_the_semiconductors_upper_and_lower_faces_from_the_field_in_its_middle_eV": [2.94, 3.13], "k_mesh": [4, 4, 1], "largest_force_eV_per_angstrom": 0.298, "relaxation_settled": true, "thickest_mixed_layer_angstrom": 0.0, "contact_atoms": 80, "contact_atoms_over_3.6_angstrom_from_the_semiconductors": 53, "structure_from_the_learned_potential": {"lattice_angstrom": [[5.11, 5.11, 0.0], [-5.11, 5.11, 0.0], [-2.058, 1.235, 32.841]], "species": ["Ta", "Ta", "Ta", "Ta", "Ta", "B", "B", "B", "B", "B", "B", "B", "B", "B", "B", "Ta", "Ta", "Ta", "Ta", "Ta", "B", "N", "N", "N", "N", "N", "B", "B", "B", "B", "B", "B", "B", "B", "N", "N", "N", "N", "N", "N", "N", "N", "B", "B", "B", "B", "B", "B", "B", "B", "N", "N", "N", "N", "N", "N", "N", "N", "B", "B", "B", "B", "B", "B", "B", "B", "N", "N", "N", "N", "N", "N", "N", "N", "B", "B", "B", "B", "B", "B", "B", "B", "N", "N", "N", "N", "N", "N", "N", "N", "B", "B", "B", "B", "B", "B", "B", "B", "N", "N", "N", "N", "N", "N", "N", "N", "B", "B", "B", "B", "B", "B", "B", "B", "N", "N", "N", "N", "N", "N", "N", "N", "B", "B", "B", "B", "B", "B", "B", "B", "N", "N", "N", "N", "N", "N", "N", "N", "B", "B", "B", "B", "B", "B", "B", "B", "N", "N", "N", "N", "N", "N", "N", "N", "B", "B", "B", "B", "B", "B", "B", "B", "N", "N", "N", "N", "N", "N", "B", "N", "B", "Ta", "Ta", "Ta", "Ta", "Ta", "B", "B", "B", "B", "B", "B", "B", "B", "B", "B", "Ta", "Ta", "Ta", "Ta", "Ta", "B", "B", "B", "B", "B", "B", "B", "B", "B", "B", "Ta", "Ta", "Ta", "Ta", "Ta", "B", "B", "B", "B", "B", "B", "B", "B", "B", "B", "Ta", "Ta", "Ta", "Ta", "Ta", "B", "B", "B", "B", "B", "B", "B", "B", "B", "B"], "cartesian_positions_angstrom": [[-1.576, 8.159, -12.304], [1.492, 7.122, -12.297], [-0.56, 0.995, -12.293], [-2.586, 5.085, -12.29], [0.486, 4.06, -12.272], [1.515, 2.009, -11.446], [0.427, 9.167, -11.391], [-1.578, 3.039, -11.387], [-0.527, 6.097, -11.348], [2.517, 5.103, -11.345], [-0.054, 7.637, -10.54], [-4.2, 5.562, -10.538], [2.019, 3.604, -10.511], [3.036, 6.602, -10.49], [-0.983, 4.558, -10.465], [-3.15, 3.541, -9.701], [0.041, 2.479, -9.696], [-2.151, 6.699, -9.668], [3.992, 4.534, -9.478], [1.037, 5.657, -9.453], [-1.002, 4.424, -8.534], [-2.411, 5.066, -8.394], [-1.306, 7.778, -8.093], [1.3, 7.554, -8.084], [1.278, 2.449, -8.065], [-1.216, 2.874, -8.043], [-0.007, 7.654, -7.285], [2.732, 5.115, -7.263], [2.54, 2.593, -7.239], [-2.547, 2.563, -7.228], [0.126, 5.079, -7.208], [0.044, 2.545, -7.176], [4.715, 5.077, -7.163], [-2.561, 5.112, -6.999], [-0.012, 6.355, -6.351], [-0.005, 8.948, -6.336], [2.591, 6.394, -6.331], [-0.034, 1.241, -6.328], [2.554, 3.849, -6.313], [0.066, 3.843, -6.284], [-2.558, 6.387, -6.277], [-2.571, 3.836, -6.265], [1.284, 6.386, -5.429], [3.824, 3.829, -5.4], [1.307, 3.853, -5.387], [-1.261, 6.376, -5.382], [1.254, 8.956, -5.385], [3.823, 6.386, -5.383], [1.262, 1.267, -5.388], [-1.25, 3.841, -5.374], [1.272, 7.664, -4.523], [1.28, 2.551, -4.513], [-1.273, 7.662, -4.512], [1.294, 5.125, -4.507], [-1.261, 5.107, -4.486], [3.832, 5.105, -4.5], [-3.845, 5.116, -4.489], [-1.269, 2.56, -4.502], [5.104, 5.111, -3.591], [0.009, 2.556, -3.598], [-2.556, 2.555, -3.602], [-2.551, 5.11, -3.594], [2.556, 2.552, -3.6], [2.56, 5.113, -3.596], [0.019, 5.113, -3.594], [0.004, 7.663, -3.604], [0.0, 1.278, -2.71], [0.0, 3.832, -2.71], [-2.555, 3.832, -2.71], [-2.555, 6.387, -2.71], [2.555, 3.832, -2.71], [2.555, 6.387, -2.71], [0.0, 6.387, -2.71], [0.0, 8.942, -2.71], [-3.832, 3.832, -1.807], [1.278, 1.278, -1.807], [3.832, 6.387, -1.807], [-1.278, 3.832, -1.807], [-1.278, 6.387, -1.807], [3.832, 3.832, -1.807], [1.278, 3.832, -1.807], [1.278, 6.387, -1.807], [-3.832, 5.11, -0.903], [1.278, 2.555, -0.903], [-1.278, 2.555, -0.903], [-1.278, 5.11, -0.903], [-1.278, 7.665, -0.903], [3.832, 5.11, -0.903], [1.278, 5.11, -0.903], [1.278, 7.665, -0.903], [-2.555, 2.555, 0.0], [-2.555, 5.11, 0.0], [5.11, 5.11, 0.0], [0.0, 2.555, 0.0], [0.0, 5.11, 0.0], [0.0, 7.665, 0.0], [2.555, 2.555, 0.0], [2.555, 5.11, 0.0], [-2.555, 3.832, 0.903], [-2.555, 6.387, 0.903], [0.0, 1.278, 0.903], [0.0, 3.832, 0.903], [0.0, 6.387, 0.903], [0.0, 8.942, 0.903], [2.555, 3.832, 0.903], [2.555, 6.387, 0.903], [3.832, 6.387, 1.807], [-1.278, 3.832, 1.807], [-3.832, 3.832, 1.807], [1.278, 1.278, 1.807], [1.278, 3.832, 1.807], [1.278, 6.387, 1.807], [-1.278, 6.387, 1.807], [3.832, 3.832, 1.807], [-1.278, 2.555, 2.71], [-1.278, 5.11, 2.71], [-3.832, 5.11, 2.71], [1.278, 2.555, 2.71], [1.278, 5.11, 2.71], [1.278, 7.665, 2.71], [-1.278, 7.665, 2.71], [3.832, 5.11, 2.71], [5.108, 5.107, 3.605], [-0.001, 2.55, 3.597], [2.556, 7.669, 3.592], [-2.551, 5.121, 3.597], [2.558, 2.552, 3.601], [2.555, 5.104, 3.6], [0.0, 5.117, 3.6], [-0.001, 7.668, 3.604], [-2.557, 3.844, 4.488], [2.554, 6.388, 4.499], [0.001, 3.825, 4.496], [-0.001, 1.274, 4.51], [-0.007, 8.943, 4.512], [2.558, 3.818, 4.511], [-2.547, 6.4, 4.516], [0.002, 6.395, 4.517], [-1.284, 3.832, 5.367], [3.812, 6.358, 5.384], [1.283, 3.814, 5.388], [-3.833, 3.858, 5.392], [1.285, 6.398, 5.394], [-3.813, 6.38, 5.394], [-1.269, 6.415, 5.418], [-1.283, 8.93, 5.434], [1.296, 7.703, 6.272], [-3.819, 5.131, 6.292], [1.276, 5.077, 6.301], [-1.266, 5.104, 6.305], [-1.288, 2.572, 6.303], [3.804, 5.111, 6.318], [1.272, 2.573, 6.344], [-1.252, 7.658, 6.377], [-0.017, 2.297, 7.022], [0.005, 5.07, 7.067], [-0.032, 0.065, 7.198], [2.54, 7.66, 7.212], [-2.54, 5.138, 7.226], [0.064, 7.747, 7.268], [2.557, 5.068, 7.31], [-2.526, 7.634, 7.372], [-0.094, 1.335, 8.034], [0.118, 9.082, 8.072], [2.253, 6.408, 8.078], [-2.516, 6.313, 8.158], [-2.499, 3.819, 8.169], [2.57, 3.796, 8.213], [0.7, 6.47, 8.432], [0.075, 5.059, 8.492], [-3.771, 4.032, 8.935], [-1.612, 5.311, 9.786], [-0.678, 8.301, 9.838], [0.553, 1.296, 9.897], [1.479, 4.224, 9.923], [2.532, 7.332, 9.957], [-3.69, 4.273, 10.672], [0.471, 6.35, 10.736], [3.535, 5.295, 10.749], [-0.534, 3.233, 10.764], [-2.611, 7.34, 10.824], [-0.075, 4.802, 11.63], [0.956, 7.836, 11.642], [-3.106, 5.805, 11.654], [-1.056, 1.712, 11.656], [3.026, 3.76, 11.671], [-0.037, 9.891, 12.505], [-2.105, 3.784, 12.523], [1.98, 5.78, 12.539], [-1.069, 6.813, 12.562], [0.977, 2.757, 12.564], [-0.059, 4.785, 13.431], [0.972, 7.848, 13.428], [3.031, 3.762, 13.443], [-3.122, 5.802, 13.434], [-1.077, 1.716, 13.433], [0.463, 6.312, 14.331], [-3.633, 4.271, 14.324], [3.531, 5.292, 14.326], [-2.603, 7.336, 14.332], [-0.575, 3.255, 14.326], [-0.559, 8.357, 15.218], [0.458, 1.205, 15.211], [2.502, 7.339, 15.213], [1.482, 4.272, 15.214], [-1.586, 5.296, 15.206], [0.458, 6.316, 16.1], [-3.629, 4.273, 16.1], [3.525, 5.294, 16.101], [-2.607, 7.337, 16.102], [-0.565, 3.252, 16.1], [0.972, 7.85, 16.995], [-3.118, 5.806, 16.994], [-1.076, 1.716, 16.99], [3.012, 3.761, 16.994], [-0.054, 4.785, 16.99], [-0.049, 9.893, 17.877], [0.97, 2.737, 17.877], [-2.097, 3.764, 17.88], [1.99, 5.806, 17.875], [-1.074, 6.831, 17.878], [0.967, 7.851, 18.767], [-3.113, 5.807, 18.769], [-1.077, 1.715, 18.762], [3.011, 3.758, 18.768], [-0.052, 4.794, 18.761], [-3.628, 4.276, 19.666], [-2.608, 7.333, 19.674], [-0.563, 3.254, 19.644], [3.523, 5.294, 19.654], [0.456, 6.325, 19.67]]}, "structure_relaxed_in_r2scan": {"lattice_angstrom": [[5.11, 5.11, 0.0], [-5.11, 5.11, 0.0], [-2.07, 1.199, 32.953]], "species": ["Ta", "Ta", "Ta", "Ta", "Ta", "B", "B", "B", "B", "B", "B", "B", "B", "B", "B", "Ta", "Ta", "Ta", "Ta", "Ta", "B", "N", "N", "N", "N", "N", "B", "B", "B", "B", "B", "B", "B", "B", "N", "N", "N", "N", "N", "N", "N", "N", "B", "B", "B", "B", "B", "B", "B", "B", "N", "N", "N", "N", "N", "N", "N", "N", "B", "B", "B", "B", "B", "B", "B", "B", "N", "N", "N", "N", "N", "N", "N", "N", "B", "B", "B", "B", "B", "B", "B", "B", "N", "N", "N", "N", "N", "N", "N", "N", "B", "B", "B", "B", "B", "B", "B", "B", "N", "N", "N", "N", "N", "N", "N", "N", "B", "B", "B", "B", "B", "B", "B", "B", "N", "N", "N", "N", "N", "N", "N", "N", "B", "B", "B", "B", "B", "B", "B", "B", "N", "N", "N", "N", "N", "N", "N", "N", "B", "B", "B", "B", "B", "B", "B", "B", "N", "N", "N", "N", "N", "N", "N", "N", "B", "B", "B", "B", "B", "B", "B", "B", "N", "N", "N", "N", "N", "N", "B", "N", "B", "Ta", "Ta", "Ta", "Ta", "Ta", "B", "B", "B", "B", "B", "B", "B", "B", "B", "B", "Ta", "Ta", "Ta", "Ta", "Ta", "B", "B", "B", "B", "B", "B", "B", "B", "B", "B", "Ta", "Ta", "Ta", "Ta", "Ta", "B", "B", "B", "B", "B", "B", "B", "B", "B", "B", "Ta", "Ta", "Ta", "Ta", "Ta", "B", "B", "B", "B", "B", "B", "B", "B", "B", "B"], "cartesian_positions_angstrom": [[-1.571, 8.18, -12.333], [1.489, 7.147, -12.33], [-0.572, 1.02, -12.327], [-2.569, 5.126, -12.328], [0.471, 4.085, -12.301], [1.517, 2.03, -11.486], [0.425, 9.205, -11.436], [-1.586, 3.067, -11.397], [-0.507, 6.108, -11.38], [2.523, 5.128, -11.346], [-0.056, 7.659, -10.575], [-4.185, 5.585, -10.574], [2.02, 3.61, -10.539], [3.051, 6.638, -10.517], [-0.97, 4.588, -10.476], [-3.206, 3.58, -9.724], [0.072, 2.49, -9.722], [-2.149, 6.723, -9.701], [4.005, 4.523, -9.486], [1.079, 5.697, -9.458], [-1.022, 4.423, -8.498], [-2.412, 5.067, -8.402], [-1.292, 7.774, -8.116], [1.307, 7.557, -8.112], [1.274, 2.476, -8.094], [-1.198, 2.875, -8.056], [-0.005, 7.656, -7.301], [2.418, 5.122, -7.274], [2.546, 2.602, -7.265], [-2.546, 2.559, -7.252], [0.197, 5.067, -7.222], [0.048, 2.548, -7.192], [4.86, 5.079, -7.249], [-2.554, 5.113, -7.017], [-0.008, 6.364, -6.356], [-0.003, 8.958, -6.358], [2.565, 6.392, -6.345], [-0.024, 1.24, -6.354], [2.536, 3.857, -6.332], [0.06, 3.826, -6.28], [-2.557, 6.388, -6.293], [-2.57, 3.833, -6.273], [1.27, 6.395, -5.442], [3.818, 3.837, -5.443], [1.301, 3.832, -5.4], [-1.257, 6.381, -5.417], [1.25, 8.95, -5.405], [3.818, 6.372, -5.435], [1.262, 1.269, -5.406], [-1.248, 3.834, -5.398], [1.269, 7.664, -4.522], [1.274, 2.548, -4.502], [-1.271, 7.666, -4.53], [1.287, 5.116, -4.513], [-1.268, 5.107, -4.509], [3.828, 5.107, -4.521], [-3.842, 5.112, -4.504], [-1.277, 2.548, -4.522], [5.1, 5.11, -3.611], [-0.004, 2.552, -3.61], [-2.558, 2.555, -3.617], [-2.551, 5.11, -3.609], [2.56, 2.55, -3.616], [2.555, 5.113, -3.615], [0.009, 5.114, -3.612], [-0.002, 7.666, -3.617], [0.0, 1.278, -2.71], [0.0, 3.832, -2.71], [-2.555, 3.832, -2.71], [-2.555, 6.387, -2.71], [2.555, 3.832, -2.71], [2.555, 6.387, -2.71], [0.0, 6.387, -2.71], [0.0, 8.942, -2.71], [-3.832, 3.832, -1.807], [1.278, 1.278, -1.807], [3.832, 6.387, -1.807], [-1.278, 3.832, -1.807], [-1.278, 6.387, -1.807], [3.832, 3.832, -1.807], [1.278, 3.832, -1.807], [1.278, 6.387, -1.807], [-3.832, 5.11, -0.903], [1.278, 2.555, -0.903], [-1.278, 2.555, -0.903], [-1.278, 5.11, -0.903], [-1.278, 7.665, -0.903], [3.832, 5.11, -0.903], [1.278, 5.11, -0.903], [1.278, 7.665, -0.903], [-2.555, 2.555, 0.0], [-2.555, 5.11, 0.0], [5.11, 5.11, 0.0], [0.0, 2.555, 0.0], [0.0, 5.11, 0.0], [0.0, 7.665, 0.0], [2.555, 2.555, 0.0], [2.555, 5.11, 0.0], [-2.555, 3.832, 0.903], [-2.555, 6.387, 0.903], [0.0, 1.278, 0.903], [0.0, 3.832, 0.903], [0.0, 6.387, 0.903], [0.0, 8.942, 0.903], [2.555, 3.832, 0.903], [2.555, 6.387, 0.903], [3.832, 6.387, 1.807], [-1.278, 3.832, 1.807], [-3.832, 3.832, 1.807], [1.278, 1.278, 1.807], [1.278, 3.832, 1.807], [1.278, 6.387, 1.807], [-1.278, 6.387, 1.807], [3.832, 3.832, 1.807], [-1.278, 2.555, 2.71], [-1.278, 5.11, 2.71], [-3.832, 5.11, 2.71], [1.278, 2.555, 2.71], [1.278, 5.11, 2.71], [1.278, 7.665, 2.71], [-1.278, 7.665, 2.71], [3.832, 5.11, 2.71], [5.106, 5.104, 3.615], [-0.001, 2.55, 3.61], [2.555, 7.668, 3.607], [-2.55, 5.114, 3.61], [2.558, 2.558, 3.614], [2.554, 5.102, 3.612], [0.0, 5.109, 3.611], [-0.002, 7.673, 3.616], [-2.547, 3.84, 4.504], [2.552, 6.385, 4.51], [-0.003, 3.823, 4.511], [-0.003, 1.271, 4.518], [-0.011, 8.947, 4.522], [2.554, 3.823, 4.525], [-2.545, 6.398, 4.52], [0.002, 6.392, 4.516], [-1.278, 3.824, 5.398], [3.811, 6.35, 5.407], [1.277, 3.812, 5.413], [-3.832, 3.855, 5.406], [1.281, 6.405, 5.408], [-3.816, 6.372, 5.416], [-1.266, 6.414, 5.435], [-1.288, 8.933, 5.458], [1.295, 7.706, 6.279], [-3.82, 5.125, 6.306], [1.268, 5.08, 6.3], [-1.263, 5.1, 6.313], [-1.288, 2.56, 6.322], [3.8, 5.109, 6.339], [1.27, 2.558, 6.351], [-1.259, 7.658, 6.376], [-0.014, 2.298, 7.057], [0.005, 5.086, 7.088], [-0.033, 0.05, 7.232], [2.534, 7.66, 7.225], [-2.534, 5.14, 7.248], [0.061, 7.734, 7.259], [2.533, 5.071, 7.317], [-2.526, 7.626, 7.394], [-0.086, 1.332, 8.061], [0.097, 9.041, 8.067], [2.24, 6.41, 8.077], [-2.473, 6.319, 8.168], [-2.516, 3.827, 8.17], [2.544, 3.796, 8.209], [0.717, 6.456, 8.439], [0.079, 5.047, 8.507], [-3.784, 3.989, 8.909], [-1.625, 5.332, 9.799], [-0.643, 8.302, 9.872], [0.513, 1.272, 9.95], [1.471, 4.21, 9.913], [2.51, 7.32, 9.998], [-3.686, 4.269, 10.684], [0.441, 6.334, 10.804], [3.514, 5.276, 10.774], [-0.548, 3.248, 10.783], [-2.614, 7.324, 10.836], [-0.09, 4.797, 11.646], [0.95, 7.825, 11.673], [-3.116, 5.788, 11.677], [-1.086, 1.725, 11.674], [3.026, 3.747, 11.679], [-0.052, 9.877, 12.561], [-2.092, 3.78, 12.601], [1.984, 5.78, 12.613], [-1.083, 6.807, 12.649], [0.963, 2.728, 12.6], [-0.059, 4.775, 13.483], [0.955, 7.841, 13.469], [3.01, 3.756, 13.489], [-3.139, 5.786, 13.471], [-1.08, 1.71, 13.486], [0.453, 6.305, 14.394], [-3.64, 4.256, 14.38], [3.529, 5.282, 14.383], [-2.615, 7.326, 14.391], [-0.576, 3.253, 14.383], [-0.572, 8.344, 15.263], [0.444, 1.205, 15.257], [2.479, 7.322, 15.251], [1.469, 4.261, 15.26], [-1.597, 5.283, 15.242], [0.45, 6.308, 16.154], [-3.643, 4.259, 16.148], [3.522, 5.284, 16.155], [-2.62, 7.33, 16.159], [-0.572, 3.246, 16.152], [0.961, 7.834, 17.068], [-3.124, 5.799, 17.065], [-1.083, 1.711, 17.064], [3.013, 3.756, 17.067], [-0.066, 4.775, 17.063], [-0.037, 9.887, 17.968], [0.979, 2.728, 17.964], [-2.13, 3.754, 17.976], [1.975, 5.789, 17.945], [-1.09, 6.831, 17.955], [0.954, 7.837, 18.83], [-3.125, 5.799, 18.835], [-1.074, 1.71, 18.827], [3.007, 3.756, 18.828], [-0.064, 4.778, 18.827], [-3.636, 4.267, 19.743], [-2.616, 7.323, 19.742], [-0.57, 3.238, 19.71], [3.515, 5.283, 19.724], [0.445, 6.308, 19.746]]}}], "notes_on_the_results": {"notes": ["the search could add or remove atoms at the chemical potentials given, as if from a reservoir, and the interface energy includes what that gained; had the two crystals been their only source, with pure elements left over, the same cells would give 4.95 J/m², or less if those elements reacted in turn"]}, "run_times": ["structure search with the learned potential PET-MAD, 3 runs (173 to 236 atoms): 885 to 1,611 s each on 16 vCPUs (AMD EPYC).", "r²SCAN relaxation in our DFT code, 2 runs (173 to 231 atoms): 332 to 504 s each on 16 vCPUs (AMD EPYC).", "r²SCAN single point in our DFT code (173 atoms): 486 s on 16 vCPUs (AMD EPYC).", "r²SCAN single point in our DFT code (231 atoms): 143 s on 16 vCPUs (AMD EPYC)."]}